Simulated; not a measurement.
{"formula": "BaZnSn2F8", "space_group": "P-1", "property": "Mössbauer parameters", "of": {"nucleus": "119Sn"}, "method": {"name": "r²SCAN+rVV10", "program": "dft", "known_error": "In our tests its isomer shifts missed 27 measured ones by 0.12 mm/s on average, and its splittings were typically a quarter off, and too large for tin(II)."}, "notes": ["The parameters are for atoms at rest. Velocities are for the γ ray of 23.87 keV. The splitting has the sign of eQVzz, for the excited level's tabulated quadrupole moment Q of −132 mb (Stone, IAEA, INDC(NDS)-0833, 2021).", "The isomer shift is against CaSnO₃ or SnO₂, from the density at the nucleus by a straight line that is fitted to the measured shifts of 27 sites. How well it ranks similar crystals hasn't been tested.", "Spin–orbit coupling is left out, which can move the gradients at and beside Sn. In our tests it moved some heavy elements' by next to nothing, and Bi's in Bi₂Se₃ by over half.", "The remaining notes are on the crystal's structure and ground state.", "The gap of a halide in r²SCAN+rVV10 is typically 25 to 35% too narrow, by our tests."], "caution": "The crystal's structure or ground state is in some doubt; see the notes after the results.", "values": {"sites": {"Sn": {"isomer_shift_mm_per_s": 3.85, "quadrupole_splitting_mm_per_s": 1.6, "Vzz_1e21_V_per_m2": -19.3, "asymmetry": 0.06, "Vzz_axis": "at 37° to its shortest bond (to F)"}}}, "structure": {"cell": {"a": 4.446, "b": 6.038, "c": 7.099, "alpha": 93.69, "beta": 75.26, "gamma": 91.35}, "sites": [["Ba", "1a", 0, 0, 0], ["Zn", "1b", 0, 0, 0.5], ["Sn", "2i", 0.3939, 0.5768, 0.2871], ["F", "2i", 0.0586, 0.766, 0.6608], ["F", "2i", 0.0573, 0.2865, 0.7211], ["F", "2i", 0.4212, 0.9409, 0.3227], ["F", "2i", 0.4898, 0.2873, 1.0001]], "relaxed_in": "r²SCAN+rVV10", "starting_structure": "a calculated one from the Alexandria database"}, "ground_state": {"method": "r²SCAN+rVV10", "program": "dft", "energy_above_hull_meV_per_atom": 74, "magnetic_order": "none"}, "notes_on_the_results": {"notes": ["By Löwdin's projections, Sn's valence shell holds 1.77 s and 1.10 p electrons, of which the p orbital along the axis of Vzz holds 0.47 electrons, and the two across it 0.31 each on average. These counts move charge from anions to cations, so they compare only between sites with like neighbours, and to about 0.03 electron. In our tests an imbalance of under 0.2 electron followed the gradient poorly. In a few test crystals an s electron was worth about +3.6 mm/s of shift, and a p electron −0.4.", "The remaining notes are on the crystal's structure and ground state.", "The crystal's relaxation moved far from the starting structure."]}, "run_times": {"this_property": ["r²SCAN+rVV10 single point with electric field gradients (12 atoms, 224 k-points): 12 s on 16 vCPUs (AMD EPYC).", "r²SCAN+rVV10 single point (12 atoms, 224 k-points): 11 s on 16 vCPUs (AMD EPYC).", "Together these used 6.1 vCPU-minutes."]}}